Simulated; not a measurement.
{"defect": "a vacancy of Ge", "place": "2.1 Å into the Ge from interface 1, Ge(001) under GeO₂", "stack": "GeO₂ on Ge(001)", "series": ["the Ge vacancy in a stack of GeO₂ on Ge(001), by its depth at interface 1, Ge(001) under GeO₂"], "model": "The clean cell has 193 atoms and is 11.4 × 11.4 Å in the plane. It repeats 18 Å of Ge and 11 Å of amorphous GeO₂, with no vacuum. In the plane the Ge has r²SCAN's lattice constant (a = 5.677 Å). The film is one small, fully bonded network of about 3.6 g/cm³, which stands in for the glass. The channel's atoms with one, two and three bonds to O number 4, 4 and 0 at interface 1, and 1, 4 and 3 at interface 2. The cell is one of 48 networks that were annealed by switching bonds under a model of springs, with six H atoms on chosen sorts of site. The learned potential PET-MAD relaxed the lowest, and r²SCAN chose among eight for a low energy, a clean gap, a small field in the channel and a usual density. The cell was aged until 47 anneals and pushes with PET-MAD proposed nothing that r²SCAN put 0.01 eV lower. r²SCAN then relaxed its atoms and its period. A real interface has many local structures, and this is only one.", "method": "Plane-wave PAW DFT in our DFT code, with waves that fade out about a cutoff of 510 eV and end at 561, the one k-point (¼, ¼, ¼) and 0.01 eV of Gaussian smearing. The meta-GGA r²SCAN and the screened hybrid HSE06 each relaxed all the atoms, at a fixed lattice. The learned potential PET-MAD, which knows no charge, relaxed 68 starts near this site and proposed 29 forms. Rough neutral single points, and then the relaxed states' orbitals, suggested which charges could be stable with the Fermi level between about -0.2 and 1.1 eV on HSE06's scale below. No charge past ±4 was tried, nor past ±2 in a cell that differs from the clean one only by an O atom or an added H. r²SCAN relaxed the likeliest forms, and some that were built by rule, with the charge +4, +3, +2, +1, 0, −1, −2, −3 or −4. In each charge that it held, it also relaxed any new form among the lowest two that another learned potential found from those forms and 32 or more distortions. That search had two rounds, whose starts and forms are counted together, repeats included. The second had more and other distortions, and handed up to twice as many forms to r²SCAN. In the end, in the model of the images, one Gaussian and its dipole were replaced, unless that gave a lower energy, by three Gaussian charges of either sign, at the defect's centre and 4 Å above and below it, which add up to its own and are fitted to the far atoms' potential. The forms were then ranked again. HSE06 relaxed the lowest of them and further starts, with the charge +1, 0, −1, −2, −3 or −4. Each charge's lowest state was then solved again, in every functional, with a free spin and a search for lower electronic states. A charge counts only if it stays at the defect. Its periodic images are removed by this study's own solution of Komsa and Pasquarello's model, with a Gaussian charge and a fitted dipole between layers of calculated permittivity, lined up at the far atoms. As a check, HSE06 relaxed each state again in a cell of twice the area, without that search. A layer's band edges are calculated apart, in the same functional on a k-mesh, and lined up by the potential at its inner atoms. They are the bulk material's, and lack a thin layer's confinement, though a monolayer's are those of the lone sheet. A crystal's have r²SCAN's shift from spin–orbit coupling, which nothing else has, and a glass's lie in the tails of its bands. No energy has vibrations or temperature.", "known_errors": "Against 10 measured levels of dangling bonds at Si and SiC under SiO₂, HSE06 was 0.58 eV off on average (28% of the gap). That failed our check, as it did no better between like cases than predicting no change. On Si its +1/0 levels were on average 0.31 eV too low (28%), and its 0/−1 levels 0.13 eV too high (12%). On SiC those of a C adatom over a second-layer C, which may not be the measured centre, were 2.01 eV too high (62%). Against 46 measured levels of main-group defects in bulk crystals, placed in the middle of such stacks' channels, HSE06 gave a value for 43, and was 0.13 eV off on average (7% of the gap). That missed our marks, but beat predicting no change between like cases. Against 24 measured levels of transition metals placed likewise, HSE06 was 0.18 eV off on average (13% of the gap). That passed our check. Against 9 measured levels in insulators, which are less surely assigned, HSE06 gave a value for 7, and was 0.54 eV off on average (8% of the insulator's calculated gap), mostly too low. That missed our marks, but beat predicting no change between like cases. Against 36 measured valence offsets at insulators, HSE06 was 0.73 eV off on average (36% of their size), mostly too low. That missed our marks, but beat predicting no change between like cases. HSE06's isotropic hyperfine couplings were a median of 22% from 9 measured ones. That missed our marks, but beat predicting no change between like cases. This stack's HSE06 barrier for holes from Ge into amorphous GeO₂, as a mean over its interfaces, is 0.64 eV (16%) under the median of 3 laboratories' measurements, which span 0.9 eV. A 4×4 k-mesh moved r²SCAN's formation energies of seven defects by up to 0.03 eV (about 1%) in a stack on Si that is 12 Å wide, and a Si vacancy's by 0.18 eV (about 5%) in one of 11 Å. The search for forms had one round unless the method says two, and it can miss a lower one, above all in a glass. After one round, a harder search put some charge over 0.1 eV lower in r²SCAN in 18 of 70 random defects, by 0.55 eV on average (19% of those formation energies) and up to 1.3. After two, a third round did so in 8 of 50 others, by 0.47 eV on average (23% of those formation energies) and up to 1.0. A state with fewer than two unpaired electrons had our DFT code's light search for lower electronic states, and its standard one lowered none of 180 such states. In 139 defects, VASP's r²SCAN levels on the same structures differed by 0.02 eV on average (0.8% of the first layer's HSE06 gap).", "notes": ["In HSE06's charge 0, −1 and −2 a neighbouring Ge has moved into the vacant site and left its own, which makes another defect. So a level between such a charge and another joins two different defects.", "In HSE06 these atoms have left their sites in the clean stack, by up to 2.8 Å: in charge 0, −1 and −2, Ge92, O170 and O181; in charge −4, O181. The energies and levels of such a charge include that rearrangement.", "In HSE06's charge −4 the defect's rebonding has left Ge121 short of a bond, about 5 Å away and 2.0 Å into the amorphous GeO₂ from interface 1, Ge(001) under GeO₂. A carrier on such an atom counts as staying at the defect, but the place given doesn't follow it there.", "A cell of twice the area moves HSE06's energy of charge 0 by +0.34 eV, −1 by +0.28 eV, −2 by +0.28 eV, −3 by +0.18 eV and −4 by +0.23 eV, so the values aren't converged to better than that.", "At a level outside the gap of Ge, one of the two charges would in time give its carrier to those bands. It stays at the defect here, since this thin cell's gap is wider or its own atoms hold it."], "conventions": "Edges, levels and orbitals count from each functional's own valence edge of Ge, where that layer comes nearest to the defect. A formation energy has the Fermi level there, and exchanges atoms with Ge. A solid element has its r²SCAN structure, a dense k-mesh, and no spin unless it's Cr, Mn, Fe, Co or Ni. Atoms keep their numbers in the clean stack. The near atoms' places count from the defect's centre, with z across the layers. Each is at its periodic image nearest that, so a bond may cross the cell's edge. An IAO charge is an atom's charge in our DFT code's intrinsic atomic orbitals. A distortion includes any shift of whole layers against each other, which so small a cell can exaggerate.", "the_site_in_the_clean_stack_in_HSE06": {"atoms": [{"atom": "Ge84", "bonds_angstrom": ["Ge 2.429", "Ge 2.463", "Ge 2.499", "Ge 2.530"], "bond_angles_degrees": [104.4, 105.3, 107.8, 108.1, 114.1, 116.4], "iao_charge": -0.1}], "distances_between_its_neighbours_angstrom": [3.87, 3.95, 3.99, 4.01, 4.22, 4.24]}, "band_edges_eV": {"HSE06": {"Ge": {"valence": 0.0, "conduction": 0.67}, "amorphous GeO₂": {"valence": -3.54, "conduction": 1.64}}, "HISS": {"Ge": {"valence": 0.0, "conduction": 0.93}, "amorphous GeO₂": {"valence": -4.05, "conduction": 2.24}}, "TASK": {"Ge": {"valence": 0.0}, "amorphous GeO₂": {"valence": -3.12, "conduction": 2.11}}, "r²SCAN": {"Ge": {"valence": 0.0, "conduction": 0.26}, "amorphous GeO₂": {"valence": -2.87, "conduction": 1.07}}, "G₀W₀ from HSE06, in the bulk crystal, on HSE06's scale, with no like correction to the defect's levels": {"known_error": "G₀W₀'s edges aren't shown to be better than the hybrids'.", "Ge": {"valence": -0.51, "conduction": 0.27}}}, "lowest held charges as the Fermi level rises through the gap of Ge": {"HSE06": ["0", "−1", "−2"], "HISS": ["0", "−1", "−2"], "TASK": ["0", "−1", "−2"], "r²SCAN": ["0", "−1", "−2"]}, "charge_transition_levels": [{"charges": "0/−1", "eV": {"HSE06": 0.25, "HISS": 0.4, "TASK": 0.12, "r²SCAN": 0.01}, "against Ge": {"in the gap": ["HSE06", "HISS", "TASK", "r²SCAN"]}, "in_HSE06": {"both_charges_can_be_the_lowest": true, "from the edges of Ge, eV": {"over_valence": 0.25, "under_conduction": 0.41}, "from the edges of amorphous GeO₂, eV": {"over_valence": 3.8, "under_conduction": 1.39}, "at the fixed atoms of charge 0": {"vertical_level_eV": 0.68, "relaxation_energy_eV": 0.43}, "at the fixed atoms of charge −1": {"vertical_level_eV": -0.12, "relaxation_energy_eV": 0.37}, "eV in a cell of twice the area": 0.19}}, {"charges": "−1/−2", "eV": {"HSE06": 0.45, "HISS": 0.74, "TASK": 0.33, "r²SCAN": 0.21}, "against Ge": {"in the gap": ["HSE06", "HISS", "TASK", "r²SCAN"]}, "in_HSE06": {"both_charges_can_be_the_lowest": true, "mass_weighted_distortion_angstrom_root_u": 4.4, "from the edges of Ge, eV": {"over_valence": 0.45, "under_conduction": 0.21}, "from the edges of amorphous GeO₂, eV": {"over_valence": 4.0, "under_conduction": 1.19}, "at the fixed atoms of charge −1": {"vertical_level_eV": 0.84, "relaxation_energy_eV": 0.39}, "at the fixed atoms of charge −2": {"vertical_level_eV": 0.2, "relaxation_energy_eV": 0.25}, "eV in a cell of twice the area": 0.45}}, {"charges": "−2/−3", "eV": {"HSE06": 1.6, "HISS": 1.98, "TASK": 1.39, "r²SCAN": 1.49}, "against Ge": {"over the conduction edge": ["HSE06", "HISS", "TASK", "r²SCAN"]}, "in_HSE06": {"both_charges_can_be_the_lowest": false, "mass_weighted_distortion_angstrom_root_u": 37.0, "note": "The two charges differ in their bonds, so the distortion and any relaxation energy include that rebonding, which may have a barrier.", "from the edges of Ge, eV": {"over_valence": 1.6, "under_conduction": -0.94}, "from the edges of amorphous GeO₂, eV": {"over_valence": 5.15, "under_conduction": 0.04}, "at the fixed atoms of charge −3": {"vertical_level_eV": 0.8, "relaxation_energy_eV": 0.8}, "eV in a cell of twice the area": 1.5}}, {"charges": "−2/−4", "eV": {"HSE06": 1.53, "HISS": 1.79, "TASK": 1.48, "r²SCAN": 1.33}, "against Ge": {"over the conduction edge": ["HSE06", "HISS", "TASK", "r²SCAN"]}, "in_HSE06": {"both_charges_can_be_the_lowest": true, "mass_weighted_distortion_angstrom_root_u": 38.4, "note": "The two charges differ in their bonds, so the distortion and any relaxation energy include that rebonding, which may have a barrier.", "from the edges of Ge, eV": {"over_valence": 1.53, "under_conduction": -0.87}, "from the edges of amorphous GeO₂, eV": {"over_valence": 5.08, "under_conduction": 0.11}, "eV in a cell of twice the area": 1.5}}, {"charges": "−3/−4", "eV": {"HSE06": 1.46, "HISS": 1.61, "TASK": 1.57, "r²SCAN": 1.18}, "against Ge": {"over the conduction edge": ["HSE06", "HISS", "TASK", "r²SCAN"]}, "in_HSE06": {"both_charges_can_be_the_lowest": false, "note": "The two charges differ in their bonds, so the distortion and any relaxation energy include that rebonding, which may have a barrier.", "from the edges of Ge, eV": {"over_valence": 1.46, "under_conduction": -0.79}, "from the edges of amorphous GeO₂, eV": {"over_valence": 5.0, "under_conduction": 0.18}, "at the fixed atoms of charge −4": {"vertical_level_eV": 0.62, "relaxation_energy_eV": 0.84}, "eV in a cell of twice the area": 1.51}}], "U = E(q+1) + E(q−1) − 2E(q), in eV, by q": {"−1": {"HSE06": 0.2, "HISS": 0.35, "TASK": 0.21, "r²SCAN": 0.2}, "−2": {"HSE06": 1.15, "HISS": 1.23, "TASK": 1.06, "r²SCAN": 1.28}, "−3": {"HSE06": -0.14, "HISS": -0.37, "TASK": 0.18, "r²SCAN": -0.31}}, "charge_states": [{"charge": "0", "formation_energy_eV": {"HSE06": 1.53, "HISS": 1.95, "r²SCAN": 1.41}, "in_HSE06": {"net_spin_moment_mu_B": 0, "atoms": [{"atom": "Ge95", "bonds_angstrom": {"O170": 1.79, "Ge76": 2.503, "Ge79": 2.563, "Ge83": 2.724}, "bond_angles_degrees": [102.1, 104.8, 109.1, 109.2, 110.6, 120.2], "iao_charge": 0.48, "iao_charge_in_the_clean_stack": 0.94}, {"atom": "Ge76", "bonds_angstrom": {"Ge67": 2.457, "Ge81": 2.464, "Ge66": 2.483, "Ge95": 2.503}, "bond_angles_degrees": [97.1, 106.8, 108.0, 109.0, 109.2, 125.8], "iao_charge": -0.03, "iao_charge_in_the_clean_stack": -0.01}, {"atom": "Ge79", "bonds_angstrom": {"Ge87": 2.468, "Ge68": 2.48, "Ge71": 2.5, "Ge95": 2.563}, "bond_angles_degrees": [93.7, 104.8, 105.9, 108.1, 118.2, 123.9], "iao_charge": -0.04, "iao_charge_in_the_clean_stack": 0.0}, {"atom": "Ge92", "bonds_angstrom": {"O170": 1.759, "O145": 1.781, "O181": 1.789, "Ge97": 2.472}, "bond_angles_degrees": [92.6, 104.4, 105.3, 106.9, 114.2, 130.0], "iao_charge": 1.23, "iao_charge_in_the_clean_stack": 0.45}, {"atom": "Ge83", "bonds_angstrom": {"Ge74": 2.469, "Ge75": 2.469, "Ge89": 2.603, "Ge95": 2.724}, "bond_angles_degrees": [89.3, 97.7, 99.1, 106.1, 108.4, 148.5], "iao_charge": -0.11, "iao_charge_in_the_clean_stack": -0.06}, {"atom": "Ge85", "bonds_angstrom": {"Ge77": 2.504, "Ge80": 2.512, "Ge94": 2.521}, "bond_angles_degrees": [91.5, 96.4, 103.5], "iao_charge": -0.15, "iao_charge_in_the_clean_stack": -0.12}, {"atom": "Ge90", "bonds_angstrom": {"O158": 1.724, "Ge82": 2.449, "Ge81": 2.474}, "bond_angles_degrees": [115.8, 119.4, 124.7], "iao_charge": 0.79, "iao_charge_in_the_clean_stack": 0.94}, {"atom": "O170", "bonds_angstrom": {"Ge92": 1.759, "Ge95": 1.79}, "bond_angles_degrees": [129.8], "iao_charge": -0.8, "iao_charge_in_the_clean_stack": -0.82}], "distances_across_the_defect_angstrom": {"Ge95–Ge76": 2.5, "Ge95–Ge79": 2.56, "Ge95–Ge92": 3.21, "Ge76–Ge79": 3.94, "Ge79–Ge92": 4.92, "Ge76–Ge92": 5.14}, "new_bonds_angstrom": {"Ge76–Ge95": 2.5, "Ge79–Ge95": 2.56, "Ge83–Ge95": 2.72, "Ge92–O170": 1.76, "Ge92–O181": 1.79, "Ge121–O186": 1.88, "Ge125–O167": 1.88}, "broken_bonds_angstrom": {"Ge83–Ge92": 4.26, "Ge85–Ge95": 4.59, "Ge90–O170": 4.22, "Ge95–O181": 4.43}, "largest_move_of_a_host_atom_angstrom": {"within 5 Å": 3.17, "beyond": 1.24}, "included_correction_for_periodic_images_eV": -0.01, "near_atoms_angstrom": {"Ge95": [-0.62, 0.53, -0.15], "O170": [-0.45, -0.16, 1.5], "Ge79": [1.44, 1.37, -1.41], "Ge76": [-1.37, -1.39, -1.57], "Ge92": [-0.46, 0.64, 3.06], "Ge83": [-2.54, 2.46, -0.18], "Ge85": [2.67, -2.66, 0.19], "Ge81": [-2.8, -2.85, -0.2], "Ge71": [2.87, -0.08, -2.87], "Ge68": [0.12, 2.79, -2.95], "O181": [0.91, -0.06, 3.96], "Ge66": [0.12, -2.88, -2.89], "Ge87": [3.03, 2.82, -0.21], "Ge67": [-2.77, -0.1, -3.11], "Ge97": [0.55, 2.89, 3.05], "O145": [-1.95, 0.06, 3.85], "Ge90": [-1.21, -4.29, 1.04], "Ge74": [-1.38, 4.15, -1.55], "Ge75": [-4.13, 1.32, -1.69], "Ge80": [4.22, -1.54, -1.44], "Ge77": [1.62, -4.23, -1.46], "O158": [-0.96, -4.22, 2.75], "Ge82": [0.2, 5.49, -0.19], "Ge89": [-4.55, 3.61, 1.01], "Ge94": [4.56, -4.0, 1.17]}}, "change of HSE06's formation energy in a cell of twice the area, eV": 0.34, "higher_forms_without_the_electronic_search": {"r²SCAN": [{"eV_higher": 0.31, "net_spin_moment_mu_B": 0, "new_bonds_angstrom": {"Ge79–Ge92": 2.64, "Ge92–Ge93": 2.52, "Ge95–O164": 2.03, "Ge97–O145": 1.8}, "broken_bonds_angstrom": {"Ge92–O145": 3.71, "Ge93–Ge97": 3.55}}, {"eV_higher": 0.7, "net_spin_moment_mu_B": 0, "new_bonds_angstrom": {"Ge76–Ge92": 2.62, "Ge79–Ge92": 2.6, "Ge95–O164": 2.01, "Ge97–O145": 1.87}, "broken_bonds_angstrom": {"Ge92–Ge97": 2.9, "Ge92–O145": 3.39}}, {"eV_higher": 0.98, "net_spin_moment_mu_B": 0, "new_bonds_angstrom": {"Ge95–O164": 2.02}}, {"eV_higher": 1.2, "net_spin_moment_mu_B": 0, "new_bonds_angstrom": {"Ge92–O141": 2.06}}, {"eV_higher": 1.28, "net_spin_moment_mu_B": 0}, {"eV_higher": 1.32, "net_spin_moment_mu_B": 0}]}}, {"charge": "−1", "formation_energy_eV": {"HSE06": 1.78, "HISS": 2.35, "r²SCAN": 1.41}, "in_HSE06": {"net_spin_moment_mu_B": 1, "atoms": [{"atom": "Ge95", "bonds_angstrom": {"O170": 1.789, "Ge76": 2.5, "Ge79": 2.554, "Ge83": 2.727}, "bond_angles_degrees": [104.3, 105.5, 108.5, 109.1, 111.1, 117.7], "iao_charge": 0.47, "iao_charge_in_the_clean_stack": 0.94}, {"atom": "Ge76", "bonds_angstrom": {"Ge67": 2.444, "Ge81": 2.447, "Ge66": 2.485, "Ge95": 2.5}, "bond_angles_degrees": [96.7, 105.0, 108.6, 109.4, 114.6, 122.9], "iao_charge": -0.04, "iao_charge_in_the_clean_stack": -0.01}, {"atom": "Ge79", "bonds_angstrom": {"Ge87": 2.464, "Ge68": 2.474, "Ge71": 2.495, "Ge95": 2.554}, "bond_angles_degrees": [93.3, 104.8, 107.2, 107.5, 118.7, 123.2], "iao_charge": -0.04, "iao_charge_in_the_clean_stack": 0.0}, {"atom": "Ge92", "bonds_angstrom": {"O170": 1.754, "O145": 1.785, "O181": 1.793, "Ge97": 2.475}, "bond_angles_degrees": [92.8, 103.6, 105.0, 106.7, 114.2, 131.0], "iao_charge": 1.21, "iao_charge_in_the_clean_stack": 0.45}, {"atom": "Ge90", "bonds_angstrom": {"O158": 1.793, "Ge81": 2.495, "Ge82": 2.508}, "bond_angles_degrees": [106.6, 107.6, 116.5], "iao_charge": 0.51, "iao_charge_in_the_clean_stack": 0.94}, {"atom": "Ge83", "bonds_angstrom": {"Ge74": 2.468, "Ge75": 2.47, "Ge89": 2.598, "Ge95": 2.727}, "bond_angles_degrees": [88.8, 97.5, 99.4, 107.9, 108.3, 148.4], "iao_charge": -0.12, "iao_charge_in_the_clean_stack": -0.06}, {"atom": "Ge85", "bonds_angstrom": {"Ge77": 2.495, "Ge94": 2.516, "Ge80": 2.518}, "bond_angles_degrees": [91.0, 98.5, 103.3], "iao_charge": -0.15, "iao_charge_in_the_clean_stack": -0.12}, {"atom": "O170", "bonds_angstrom": {"Ge92": 1.754, "Ge95": 1.789}, "bond_angles_degrees": [130.1], "iao_charge": -0.8, "iao_charge_in_the_clean_stack": -0.82}], "distances_across_the_defect_angstrom": {"Ge95–Ge76": 2.5, "Ge95–Ge79": 2.55, "Ge95–Ge92": 3.21, "Ge76–Ge79": 3.99, "Ge79–Ge92": 4.88, "Ge76–Ge92": 5.13}, "new_bonds_angstrom": {"Ge76–Ge95": 2.5, "Ge79–Ge95": 2.55, "Ge83–Ge95": 2.73, "Ge92–O170": 1.75, "Ge92–O181": 1.79, "Ge121–O186": 1.89, "Ge125–O167": 1.88}, "broken_bonds_angstrom": {"Ge83–Ge92": 4.25, "Ge85–Ge95": 4.6, "Ge90–O170": 3.76, "Ge95–O181": 4.45}, "largest_move_of_a_host_atom_angstrom": {"within 5 Å": 3.18, "beyond": 1.2}, "hirshfeld_spins": {"Ge90": 0.43, "Ge82": 0.09, "Ge81": 0.07, "O158": 0.07}, "hyperfine_couplings_MHz": [{"atom": "Ge90", "isotope": "Ge-73", "isotropic": -217.6, "principal_values": [-259.0, -197.5, -196.5]}, {"atom": "Ge85", "isotope": "Ge-73", "isotropic": -42.5, "principal_values": [-44.8, -41.6, -41.1]}, {"atom": "Ge81", "isotope": "Ge-73", "isotropic": -25.2, "principal_values": [-31.8, -22.5, -21.3]}, {"atom": "O158", "isotope": "O-17", "isotropic": -3.7, "principal_values": [-29.9, 9.2, 9.5]}], "localised_orbitals": [{"eV": 0.85, "spin": "down", "filling": 0.0, "share_on_the_near_atoms": 0.43, "largest_shares": {"Ge90": 0.25, "Ge82": 0.08, "Ge81": 0.07, "O158": 0.04}}], "included_correction_for_periodic_images_eV": 0.01, "near_atoms_angstrom": {"Ge95": [-0.63, 0.52, -0.2], "O170": [-0.39, -0.14, 1.45], "Ge79": [1.44, 1.38, -1.44], "Ge76": [-1.43, -1.39, -1.59], "Ge92": [-0.43, 0.66, 3.01], "Ge83": [-2.54, 2.46, -0.21], "Ge85": [2.65, -2.69, 0.15], "Ge81": [-2.71, -2.91, -0.15], "O181": [0.93, -0.06, 3.93], "Ge66": [0.1, -2.86, -2.88], "Ge71": [2.86, -0.07, -2.89], "Ge68": [0.11, 2.82, -2.94], "Ge90": [-0.86, -3.86, 1.23], "Ge87": [3.03, 2.83, -0.24], "Ge67": [-2.78, -0.08, -3.14], "O145": [-1.94, 0.05, 3.75], "Ge97": [0.59, 2.91, 3.02], "Ge74": [-1.36, 4.19, -1.51], "Ge75": [-4.14, 1.33, -1.71], "Ge80": [4.21, -1.53, -1.45], "Ge77": [1.58, -4.27, -1.46], "O158": [-1.55, -4.27, 2.84], "Ge82": [0.12, 5.6, -0.08], "Ge89": [-4.55, 3.6, 0.99], "Ge94": [4.54, -4.03, 1.11]}}, "change of HSE06's formation energy in a cell of twice the area, eV": 0.28, "higher_forms_without_the_electronic_search": {"r²SCAN": [{"eV_higher": 0.44, "net_spin_moment_mu_B": 1, "new_bonds_angstrom": {"Ge76–Ge95": 2.56, "Ge90–Ge95": 2.57, "Ge92–O170": 1.75, "Ge92–O181": 1.81, "Ge121–O186": 1.89, "Ge125–O167": 1.87}, "broken_bonds_angstrom": {"Ge83–Ge92": 4.13, "Ge90–O170": 3.7, "Ge95–O181": 3.94}}, {"eV_higher": 0.49, "net_spin_moment_mu_B": 1, "new_bonds_angstrom": {"Ge76–Ge95": 2.58, "Ge92–Ge95": 2.69, "Ge92–O181": 1.83, "Ge121–O186": 1.94, "Ge125–O167": 1.9}, "broken_bonds_angstrom": {"Ge83–Ge92": 4.48, "Ge95–O181": 3.46}}, {"eV_higher": 0.58, "net_spin_moment_mu_B": 1, "new_bonds_angstrom": {"Ge76–Ge95": 2.62, "Ge92–Ge95": 2.69, "Ge92–O181": 1.83, "Ge121–O186": 1.93, "Ge125–O167": 1.9}, "broken_bonds_angstrom": {"Ge83–Ge92": 4.06, "Ge95–O181": 3.41}}, {"eV_higher": 0.72, "net_spin_moment_mu_B": 1, "new_bonds_angstrom": {"Ge79–Ge92": 2.78, "Ge92–Ge93": 2.54, "Ge95–O164": 2.06, "Ge97–O145": 1.81}, "broken_bonds_angstrom": {"Ge92–O145": 3.66, "Ge93–Ge97": 3.47}}, {"eV_higher": 0.88, "net_spin_moment_mu_B": 1, "new_bonds_angstrom": {"Ge95–O164": 2.05}}, {"eV_higher": 0.98, "net_spin_moment_mu_B": 1}, {"eV_higher": 1.11, "net_spin_moment_mu_B": 1, "new_bonds_angstrom": {"Ge76–Ge92": 2.64, "Ge79–Ge92": 2.63, "Ge95–O164": 2.03, "Ge97–O145": 1.89}, "broken_bonds_angstrom": {"Ge92–Ge97": 2.88, "Ge92–O145": 3.51, "Ge93–Ge97": 2.89}}]}}, {"charge": "−2", "formation_energy_eV": {"HSE06": 2.23, "HISS": 3.09, "r²SCAN": 1.62}, "in_HSE06": {"net_spin_moment_mu_B": 0, "atoms": [{"atom": "Ge95", "bonds_angstrom": {"O170": 1.792, "Ge76": 2.506, "Ge79": 2.558, "Ge83": 2.732}, "bond_angles_degrees": [105.4, 106.0, 108.5, 108.7, 111.1, 116.7], "iao_charge": 0.46, "iao_charge_in_the_clean_stack": 0.94}, {"atom": "Ge76", "bonds_angstrom": {"Ge67": 2.444, "Ge81": 2.459, "Ge66": 2.487, "Ge95": 2.506}, "bond_angles_degrees": [95.9, 103.6, 108.9, 109.1, 119.3, 121.0], "iao_charge": -0.05, "iao_charge_in_the_clean_stack": -0.01}, {"atom": "Ge79", "bonds_angstrom": {"Ge87": 2.465, "Ge68": 2.474, "Ge71": 2.494, "Ge95": 2.558}, "bond_angles_degrees": [92.9, 105.0, 107.0, 107.4, 118.7, 123.4], "iao_charge": -0.05, "iao_charge_in_the_clean_stack": 0.0}, {"atom": "Ge92", "bonds_angstrom": {"O170": 1.752, "O145": 1.789, "O181": 1.8, "Ge97": 2.48}, "bond_angles_degrees": [93.3, 103.6, 105.0, 105.6, 113.8, 131.8], "iao_charge": 1.2, "iao_charge_in_the_clean_stack": 0.45}, {"atom": "Ge83", "bonds_angstrom": {"Ge75": 2.467, "Ge74": 2.473, "Ge89": 2.596, "Ge95": 2.732}, "bond_angles_degrees": [88.4, 97.3, 99.6, 108.4, 110.1, 147.5], "iao_charge": -0.12, "iao_charge_in_the_clean_stack": -0.06}, {"atom": "Ge85", "bonds_angstrom": {"Ge80": 2.507, "Ge77": 2.512, "Ge94": 2.515}, "bond_angles_degrees": [90.7, 99.8, 102.9], "iao_charge": -0.15, "iao_charge_in_the_clean_stack": -0.12}, {"atom": "Ge90", "bonds_angstrom": {"O158": 1.852, "Ge81": 2.561, "Ge82": 2.585}, "bond_angles_degrees": [93.3, 98.9, 107.6], "iao_charge": 0.35, "iao_charge_in_the_clean_stack": 0.94}, {"atom": "O170", "bonds_angstrom": {"Ge92": 1.752, "Ge95": 1.792}, "bond_angles_degrees": [130.9], "iao_charge": -0.8, "iao_charge_in_the_clean_stack": -0.82}], "distances_across_the_defect_angstrom": {"Ge95–Ge76": 2.51, "Ge95–Ge79": 2.56, "Ge95–Ge92": 3.22, "Ge76–Ge79": 4.03, "Ge79–Ge92": 4.87, "Ge76–Ge92": 5.14}, "new_bonds_angstrom": {"Ge76–Ge95": 2.51, "Ge79–Ge95": 2.56, "Ge83–Ge95": 2.73, "Ge92–O170": 1.75, "Ge92–O181": 1.8, "Ge121–O186": 1.9, "Ge125–O167": 1.87}, "broken_bonds_angstrom": {"Ge83–Ge92": 4.26, "Ge85–Ge95": 4.59, "Ge90–O170": 3.51, "Ge95–O181": 4.47}, "largest_move_of_a_host_atom_angstrom": {"within 5 Å": 3.2, "beyond": 1.19}, "included_correction_for_periodic_images_eV": 0.11, "near_atoms_angstrom": {"Ge95": [-0.63, 0.52, -0.22], "O170": [-0.38, -0.12, 1.44], "Ge79": [1.44, 1.37, -1.45], "Ge76": [-1.47, -1.42, -1.58], "Ge92": [-0.43, 0.69, 2.99], "Ge83": [-2.53, 2.48, -0.24], "Ge85": [2.67, -2.65, 0.13], "Ge90": [-0.65, -3.61, 1.43], "Ge81": [-2.62, -3.0, -0.09], "Ge66": [0.1, -2.85, -2.86], "O181": [0.92, -0.05, 3.94], "Ge71": [2.87, -0.08, -2.9], "Ge68": [0.11, 2.82, -2.95], "Ge87": [3.02, 2.83, -0.25], "Ge67": [-2.78, -0.08, -3.14], "O145": [-1.93, 0.07, 3.74], "Ge97": [0.62, 2.94, 2.99], "Ge74": [-1.31, 4.22, -1.5], "Ge75": [-4.14, 1.34, -1.72], "Ge80": [4.23, -1.54, -1.48], "Ge77": [1.54, -4.27, -1.42], "O158": [-1.6, -4.22, 2.9], "Ge82": [0.01, -5.67, 0.01], "Ge89": [-4.54, 3.6, 0.96], "Ge94": [4.56, -4.01, 1.08]}}, "change of HSE06's formation energy in a cell of twice the area, eV": 0.28, "higher_forms_without_the_electronic_search": {"HSE06": [{"eV_higher": 0.06, "net_spin_moment_mu_B": 0, "new_bonds_angstrom": {"Ge76–Ge95": 2.57, "Ge92–Ge95": 2.68, "Ge92–O181": 1.84, "Ge121–O186": 1.94, "Ge125–O167": 1.88}, "broken_bonds_angstrom": {"Ge83–Ge92": 4.03, "Ge95–O181": 3.48}}], "r²SCAN": [{"eV_higher": 0.11, "net_spin_moment_mu_B": 0, "new_bonds_angstrom": {"Ge76–Ge95": 2.58, "Ge92–Ge95": 2.68, "Ge92–O181": 1.85, "Ge121–O186": 1.95, "Ge125–O167": 1.89}, "broken_bonds_angstrom": {"Ge83–Ge92": 4.04, "Ge95–O181": 3.47}}, {"eV_higher": 0.65, "net_spin_moment_mu_B": 0, "new_bonds_angstrom": {"Ge76–Ge95": 2.52, "Ge92–O181": 1.77, "Ge125–O167": 1.9}, "broken_bonds_angstrom": {"Ge121–O181": 3.54}}, {"eV_higher": 0.76, "net_spin_moment_mu_B": 0}, {"eV_higher": 0.79, "net_spin_moment_mu_B": 0, "new_bonds_angstrom": {"Ge95–O164": 2.09}}, {"eV_higher": 1.4, "net_spin_moment_mu_B": 0, "new_bonds_angstrom": {"Ge85–O181": 1.82, "Ge92–Ge95": 2.77, "Ge95–Ge121": 2.76}, "broken_bonds_angstrom": {"Ge85–Ge95": 3.34, "Ge121–O181": 3.57}}]}}, {"charge": "−3", "formation_energy_eV": {"HSE06": 3.83, "HISS": 5.07, "r²SCAN": 3.11}, "in_HSE06": {"net_spin_moment_mu_B": 1, "atoms": [{"atom": "Ge95", "bonds_angstrom": {"O170": 1.812, "O181": 1.831, "Ge85": 2.679}, "bond_angles_degrees": [92.1, 102.3, 104.1], "iao_charge": 0.76, "iao_charge_in_the_clean_stack": 0.94}, {"atom": "Ge76", "bonds_angstrom": {"Ge67": 2.497, "Ge66": 2.498, "Ge81": 2.512}, "bond_angles_degrees": [95.2, 97.9, 100.9], "iao_charge": -0.14, "iao_charge_in_the_clean_stack": -0.01}, {"atom": "Ge79", "bonds_angstrom": {"Ge71": 2.5, "Ge87": 2.51, "Ge68": 2.514}, "bond_angles_degrees": [92.9, 95.2, 100.5], "iao_charge": -0.14, "iao_charge_in_the_clean_stack": 0.0}, {"atom": "Ge92", "bonds_angstrom": {"O145": 1.871, "Ge97": 2.542, "Ge83": 2.718}, "bond_angles_degrees": [93.8, 98.7, 113.6], "iao_charge": 0.28, "iao_charge_in_the_clean_stack": 0.45}], "distances_across_the_defect_angstrom": {"Ge95–Ge92": 3.13, "Ge76–Ge79": 3.21, "Ge95–Ge76": 3.21, "Ge95–Ge79": 3.37, "Ge76–Ge92": 3.64, "Ge79–Ge92": 3.93}, "largest_move_of_a_host_atom_angstrom": {"within 5 Å": 0.56, "beyond": 0.23}, "hirshfeld_spins": {"Ge95": 0.19, "Ge85": 0.16, "Ge92": 0.07, "Ge83": 0.06}, "hyperfine_couplings_MHz": [{"atom": "Ge95", "isotope": "Ge-73", "isotropic": -325.8, "principal_values": [-341.9, -319.1, -316.4]}, {"atom": "Ge92", "isotope": "Ge-73", "isotropic": -136.1, "principal_values": [-141.3, -133.9, -133.2]}, {"atom": "Ge85", "isotope": "Ge-73", "isotropic": -84.7, "principal_values": [-102.8, -76.0, -75.3]}, {"atom": "Ge83", "isotope": "Ge-73", "isotropic": -36.0, "principal_values": [-42.7, -33.1, -32.2]}], "localised_orbitals": [{"eV": -0.04, "spin": "down", "filling": 1.0, "share_on_the_near_atoms": 0.54, "largest_shares": {"Ge79": 0.12, "Ge92": 0.09, "Ge81": 0.04, "Ge87": 0.03}}, {"eV": 0.24, "spin": "up", "filling": 1.0, "share_on_the_near_atoms": 0.55, "largest_shares": {"Ge76": 0.18, "Ge79": 0.07, "Ge66": 0.05, "Ge87": 0.05}}, {"eV": 0.27, "spin": "down", "filling": 1.0, "share_on_the_near_atoms": 0.56, "largest_shares": {"Ge76": 0.18, "Ge79": 0.07, "Ge66": 0.06, "Ge87": 0.04}}, {"eV": 0.84, "spin": "up", "filling": 1.0, "share_on_the_near_atoms": 0.58, "largest_shares": {"Ge95": 0.14, "Ge85": 0.12, "Ge92": 0.08, "Ge83": 0.06}}], "included_correction_for_periodic_images_eV": 0.34, "near_atoms_angstrom": {"Ge95": [1.05, -1.25, 1.15], "Ge76": [-0.96, -1.15, -1.35], "Ge79": [1.35, 1.08, -1.27], "Ge92": [-1.22, 0.83, 1.7], "O170": [0.19, -2.72, 1.77], "O181": [1.95, -0.61, 2.61], "Ge83": [-2.57, 2.61, 0.15], "Ge97": [0.33, 2.6, 2.66], "Ge81": [-2.56, -2.78, -0.3], "Ge67": [-2.57, -0.06, -2.93], "Ge68": [0.21, 2.74, -2.77], "O145": [-2.13, 0.37, 3.27], "Ge85": [2.91, -2.73, -0.07], "Ge66": [0.12, -2.82, -2.85], "Ge87": [2.99, 2.78, -0.43], "Ge71": [2.93, 0.01, -2.88], "Ge90": [-0.98, -3.93, 1.2]}}, "change of HSE06's formation energy in a cell of twice the area, eV": 0.18}, {"charge": "−4", "formation_energy_eV": {"HSE06": 5.29, "HISS": 6.67, "r²SCAN": 4.29}, "in_HSE06": {"net_spin_moment_mu_B": 0, "atoms": [{"atom": "Ge95", "bonds_angstrom": {"O181": 1.784, "O170": 1.793}, "bond_angles_degrees": [95.8], "iao_charge": 0.79, "iao_charge_in_the_clean_stack": 0.94}, {"atom": "Ge76", "bonds_angstrom": {"Ge66": 2.505, "Ge67": 2.511, "Ge81": 2.513}, "bond_angles_degrees": [96.6, 98.8, 99.2], "iao_charge": -0.14, "iao_charge_in_the_clean_stack": -0.01}, {"atom": "Ge79", "bonds_angstrom": {"Ge71": 2.5, "Ge87": 2.502, "Ge68": 2.513}, "bond_angles_degrees": [94.4, 96.8, 100.2], "iao_charge": -0.14, "iao_charge_in_the_clean_stack": 0.0}, {"atom": "Ge92", "bonds_angstrom": {"O145": 1.876, "Ge97": 2.606, "Ge83": 2.765}, "bond_angles_degrees": [89.2, 97.5, 120.6], "iao_charge": 0.28, "iao_charge_in_the_clean_stack": 0.45}, {"atom": "Ge85", "bonds_angstrom": {"O181": 1.787, "Ge80": 2.445, "Ge94": 2.446, "Ge77": 2.482}, "bond_angles_degrees": [94.1, 102.5, 111.6, 112.8, 114.2, 119.0], "iao_charge": 0.4, "iao_charge_in_the_clean_stack": -0.12}, {"atom": "Ge121", "bonds_angstrom": {"O183": 1.795, "O185": 1.847}, "bond_angles_degrees": [99.7], "iao_charge": 0.88, "iao_charge_in_the_clean_stack": 1.65}, {"atom": "O167", "bonds_angstrom": {"Ge119": 1.718, "Ge125": 1.84}, "bond_angles_degrees": [142.5], "iao_charge": -0.82, "iao_charge_in_the_clean_stack": -0.83}, {"atom": "O181", "bonds_angstrom": {"Ge95": 1.784, "Ge85": 1.787}, "bond_angles_degrees": [130.8], "iao_charge": -0.8, "iao_charge_in_the_clean_stack": -0.84}], "distances_across_the_defect_angstrom": {"Ge95–Ge92": 2.97, "Ge95–Ge76": 3.22, "Ge76–Ge79": 3.29, "Ge95–Ge79": 3.6, "Ge76–Ge92": 3.65, "Ge79–Ge92": 4.15}, "new_bonds_angstrom": {"Ge85–O181": 1.79, "Ge125–O167": 1.84}, "broken_bonds_angstrom": {"Ge85–Ge95": 3.25, "Ge121–O167": 2.52, "Ge121–O181": 3.87}, "largest_move_of_a_host_atom_angstrom": {"within 5 Å": 2.03, "beyond": 0.9}, "localised_orbitals": [{"eV": 0.28, "spin": "both", "filling": 1.0, "share_on_the_near_atoms": 0.55, "largest_shares": {"Ge76": 0.11, "Ge79": 0.09, "Ge81": 0.05, "Ge95": 0.05}}, {"eV": 0.66, "spin": "both", "filling": 1.0, "share_on_the_near_atoms": 0.53, "largest_shares": {"Ge92": 0.13, "Ge83": 0.09, "Ge95": 0.06, "Ge79": 0.04}}], "included_correction_for_periodic_images_eV": 1.09, "near_atoms_angstrom": {"Ge76": [-1.01, -1.15, -1.27], "Ge95": [0.75, -1.18, 1.42], "Ge79": [1.35, 1.13, -1.27], "Ge92": [-1.43, 0.8, 1.79], "O181": [2.36, -1.4, 0.69], "O170": [0.32, -2.92, 1.46], "Ge97": [0.23, 2.62, 2.63], "Ge83": [-2.62, 2.69, 0.16], "Ge81": [-2.63, -2.79, -0.26], "Ge67": [-2.56, -0.01, -2.88], "Ge68": [0.2, 2.77, -2.79], "Ge66": [0.09, -2.77, -2.85], "O145": [-2.18, 0.36, 3.45], "Ge87": [2.97, 2.82, -0.38], "Ge71": [2.92, 0.05, -2.9], "Ge85": [3.04, -2.78, -0.23], "Ge90": [-1.05, -4.01, 1.19], "O183": [1.36, 2.02, 3.88], "Ge121": [2.08, 0.39, 4.11], "Ge77": [1.51, -4.26, -1.5], "Ge80": [4.46, -1.36, -1.63], "Ge119": [1.46, -2.61, 5.39], "O185": [3.6, 0.86, 5.05], "Ge94": [4.68, -4.02, 1.09], "O167": [1.62, -1.06, 6.11], "Ge125": [1.66, -0.21, 7.74]}}, "change of HSE06's formation energy in a cell of twice the area, eV": 0.23}], "HSE06's levels beyond that range, without the electronic search, eV": {"+1/0": -0.46}, "charges_tried_and_not_held": {"r²SCAN": {"+4": "a hole lay in the stack's own filled states, wholly or in part", "+3": "a hole lay in the stack's own filled states, wholly or in part", "+2": "a hole lay in the stack's own filled states, wholly or in part"}}, "agreement_of_the_functionals": {"formation_energies_of_one_sign": "5 of 5"}, "run_times": ["r²SCAN relaxation in our DFT code (193 atoms): 119 s on 16 vCPUs (AMD EPYC).", "search of the defect's forms with the learned potential PET-MAD, 2 runs (192 atoms): 191 to 218 s each on 16 vCPUs (AMD EPYC, Intel Xeon).", "r²SCAN single point with a search for lower states in our DFT code (193 atoms): 159 s on 16 vCPUs (AMD EPYC).", "r²SCAN rough single points on the proposed forms in our DFT code, 8 runs (192 atoms): 96 to 192 s each on 16 vCPUs (AMD EPYC 9755).", "r²SCAN relaxation in our DFT code, 72 runs (192 to 193 atoms): 12 to 45 s each on one H100.", "relaxations with a learned potential, and not DFT, 10 runs (192 atoms): 5 to 16 s each on one shared H100.", "r²SCAN single point with a search for lower states in our DFT code, 10 runs (192 atoms): 13 to 25 s each on one H100.", "HSE06 relaxation in our DFT code (193 atoms): 317 s on 32 vCPUs (AMD EPYC).", "HSE06 single point with a search for lower states in our DFT code (193 atoms): 48 s on one H200.", "HSE06 relaxation in our DFT code, 14 runs (192 to 385 atoms): 19 to 129 s each on one H100.", "HSE06 single point with a search for lower states in our DFT code, 11 runs (192 atoms): 43 to 68 s each on one H100.", "HISS single point with a search for lower states in our DFT code, 5 runs (192 atoms): 65 to 82 s each on one H100.", "HISS single point with a search for lower states in our DFT code (193 atoms): 60 s on one H200.", "TASK single point with a search for lower states in our DFT code, 5 runs (192 atoms): 13 to 22 s each on one H100.", "TASK single point with a search for lower states in our DFT code (193 atoms): 150 s on 16 vCPUs (AMD EPYC).", "HSE06 relaxation in our DFT code (386 atoms): 55 s on one H200."]}